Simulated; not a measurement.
{"formula": "Cs2NaErF6", "space_group": "Fm-3m", "property": "electronic permittivity and Born charges", "method": {"name": "HSE06 perturbation theory, with the ions held, on the structure from r²SCAN", "program": "our DFT code", "known_error": "In our tests of HSE06 on 19 crystals without moments, the electronic permittivity was typically 2% from the measured one, and at worst 35% too low, but no tested crystal had 4f in the core."}, "notes": ["The indices and the reflectance, at normal incidence, hold well below the gap and above the vibrations, and the polarisability is by Clausius and Mossotti's relation.", "Tensors have x along a and y in the plane of a and b, and a Born tensor is that of the atom at its site's listed position, with a row for each direction of the field.", "The structure's stability wasn't tested in HSE06.", "The remaining notes are on the crystal's structure and ground state.", "Er is calculated as trivalent, with its 4f electrons held in the core, so their moment and levels are left out. Its PAW file is pslibrary's, regenerated with an added f projector that was set by agreement with VASP.", "The gap in r²SCAN is usually too narrow, but the 4f levels that are left out, above all Pr's and Tb's, can really lie inside a wide gap, and make the real one narrower still."], "structure": {"cell": {"a": 8.986}, "sites": [["Cs", "8c", 0.25, 0.25, 0.25], ["Na", "4a", 0, 0, 0], ["Er", "4b", 0.5, 0.5, 0.5], ["F", "24e", 0.2608, 0, 0]], "relaxed_in": "r²SCAN", "starting_structure": "a calculated one from the Materials Project"}, "values": {"electronic_permittivity": 2.18, "refractive_index": 1.48, "principal_refractive_indices": [1.476, 1.476, 1.476], "birefringence": 0.0, "reflectance_below_the_gap": 0.037, "electronic_polarisability_Å3_per_formula_unit": 12.2, "electronic_permittivity_tensor": [[2.18, 0, 0], [0, 2.18, 0], [0, 0, 2.18]], "born_charges_e": [{"site": "Cs", "mean": 1.32}, {"site": "Na", "mean": 1.18}, {"site": "Er", "mean": 3.43}, {"site": "F", "mean": -1.21, "tensor": [[-1.51, 0, 0], [0, -1.06, 0], [0, 0, -1.06]]}]}, "ground_state": {"method": "r²SCAN", "program": "our DFT code", "energy_above_hull_meV_per_atom": 0, "magnetic_order_without_4f_moments": "none"}, "run_times": {"this_property": ["Our DFT code, HSE06 single point (10 atoms, 16 k-points): 12 s on 16 vCPUs (AMD EPYC).", "Our DFT code, HSE06 DFPT permittivity and Born charges with their ground state (10 atoms, 16 k-points, 32-point k-mesh for the field's response in a reduced basis, 384-point k-mesh for the sum of the electric susceptibility, 2×2×2 k-mesh for the exact exchange in that response): 5.5 min on 16 vCPUs (AMD EPYC).", "Together these used 90 vCPU-minutes."]}}